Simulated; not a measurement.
{"formula": "Cu3Cr4Ti2Se12", "space_group": "C2/c", "property": "orbital make-up of the electronic states", "method": {"name": "r²SCAN, with Löwdin's projections of the states", "program": "our DFT code", "known_error": "In our tests on 61 crystals, our DFT code and VASP agreed within 0.05 eV on a centre and 1 point on a share nine times in ten, but another choice of orbitals often changes a share by 10 to 60% of itself, and typically moves a centre by 0.1 eV, or by 0.3 for an early metal's d and 0.7 for a metal's p."}, "notes": ["Our DFT code projects the states on free atoms' orbitals, made orthogonal by Löwdin's method, and our own script averages over energy, so counts and shares are approximate.", "A shell's centre is the mean energy of the middle 80% of its filled states, over all its element's atoms, and its marks are the means around their 10% and 90% points. Its count includes its share of the bonds, so a formally empty shell has one too.", "Energies are from the Fermi level, and states are counted down to −12 eV, or −17 for Cr 3d, Ti 3d and Se 4p. A shell may have gaps between its marks, so its centre is a mean and needn't be a level. Weight in a distant band can pull a mark far out, and the centre too.", "Densities of states are of both spins, and are converged to about 5%, except beside narrow peaks and in dips. Those at the Fermi level are averaged over about 0.1 eV, so beside a steep edge they take in its tail.", "The rest of the states lies in shells that aren't named, such as most elements' outer s, or in no orbital, as between the atoms. Most metals' empty p shells aren't projected on, so their neighbours' counts and shares take in part of that weight.", "These states are calculated without spin–orbit coupling, which would split Se 4p.", "The remaining notes are on the crystal's structure and ground state.", "Without a U, r²SCAN can turn an insulating sulfide or selenide with moments into a metal, as r²SCAN did GaV₄S₈ in our tests, though most such metals had no gap in HSE06 either.", "r²SCAN can give a metal moments that are too large, or that the real one lacks, and can choose the wrong order."], "structure": {"cell": {"a": 10.449, "b": 10.437, "c": 16.42, "beta": 107.54}, "sites": [["Cu", "4e", 0, 0.8686, 0.25], ["Cu", "8f", 0.1641, 0.3784, 0.5808], ["Cr", "4a", 0, 0, 0], ["Cr", "4c", 0.25, 0.25, 0], ["Cr", "8f", 0.1671, 0.496, 0.3332], ["Ti", "8f", 0.0842, 0.246, 0.166], ["Se", "8f", 0.0084, 0.2432, 0.0033], ["Se", "8f", 0.0779, 0.4909, 0.1707], ["Se", "8f", 0.0874, 0.0012, 0.1622], ["Se", "8f", 0.1609, 0.2515, 0.3305], ["Se", "8f", 0.174, 0.2605, 0.8379], ["Se", "8f", 0.2446, 0.008, 0.0059]], "relaxed_in": "r²SCAN", "starting_structure": "a calculated one from the Materials Project"}, "values": {"filled_shells": {"Cu 3d": {"electrons_per_atom": 9.7, "centre_eV": -2.14, "lower_mark_eV": -3.7, "upper_mark_eV": -1.0}, "Cr 3d": {"electrons_per_atom": 4.7, "centre_eV": -2.21, "lower_mark_eV": -4.8, "upper_mark_eV": -0.9}, "Ti 3d": {"electrons_per_atom": 2.6, "centre_eV": -2.82, "lower_mark_eV": null, "upper_mark_eV": -0.8}, "Se 4p": {"electrons_per_atom": 4.6, "centre_eV": -3.16, "lower_mark_eV": -5.1, "upper_mark_eV": -1.0}}, "states_at_the_fermi_level_per_eV_per_atom": 0.24, "mean_states_per_eV_per_atom_in_ranges_from_the_fermi_level": {"−1.5 to 0 eV": 0.84, "−0.3 to 0 eV": 0.33, "0 to 0.3 eV": 0.14, "0 to 1.5 eV": 0.44}, "shares_at_the_fermi_level_percent": {"Se 4p": 60, "Cu 3d": 17, "Cr 3d": 11, "Ti 3d": 9, "the rest": 3}, "states_at_the_fermi_level_per_eV_per_atom_of_its_element": {"Cu 3d": 0.28, "Cr 3d": 0.14, "Ti 3d": 0.22, "Se 4p": 0.25}}, "ground_state": {"method": "r²SCAN", "program": "our DFT code", "energy_above_hull_meV_per_atom": 0, "magnetic_order": "ferromagnetic"}, "notes_on_the_results": {"notes": ["Part of Ti 3d lies far down, among the s bands, which pull its lower mark down to −7.0 eV, so that isn't given as a value.", "Within 1.5 eV of the Fermi level the density of states, per eV and atom and averaged over about 0.1 eV, is highest (1.87) at −1.45 eV. Within 1.5 eV of the Fermi level it is lowest (0.036) at +0.40 eV."]}, "run_times": {"this_property": ["Our DFT code, r²SCAN single point with density of states (42 atoms, 75 k-points, 405-point k-mesh for the density of states, spin-polarised): 38 min on 16 vCPUs (Intel Xeon)."]}}